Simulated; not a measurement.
{"formula": "YMn2Ge2", "space_group": "I4/mmm", "property": "orbital make-up of the electronic states", "method": {"name": "r²SCAN, with Löwdin's projections of the states", "program": "our DFT code", "known_error": "In our tests on 61 crystals, our DFT code and VASP agreed within 0.05 eV on a centre and 1 point on a share nine times in ten, but another choice of orbitals often changes a share by 10 to 60% of itself, and typically moves a centre by 0.1 eV, or by 0.3 for an early metal's d and 0.7 for a metal's p."}, "notes": ["Our DFT code projects the states on free atoms' orbitals, made orthogonal by Löwdin's method, and our own script averages over energy, so counts and shares are approximate.", "A shell's centre is the mean energy of the middle 80% of its filled states, over all its element's atoms, and its marks are the means around their 10% and 90% points. Its count includes its share of the bonds, so a formally empty shell has one too.", "Energies are from the Fermi level, and states are counted down to −12 eV, or −17 for Y 4d, Ge 4s and Ge 4p. A shell may have gaps between its marks, so its centre is a mean and needn't be a level. Weight in a distant band can pull a mark far out, and the centre too.", "Densities of states are of both spins, and are converged to about 5%, except beside narrow peaks and in dips. Those at the Fermi level are averaged over about 0.1 eV, so beside a steep edge they take in its tail.", "The rest of the states lies in shells that aren't named, such as most elements' outer s, or in no orbital, as between the atoms. Most metals' empty p shells aren't projected on, so their neighbours' counts and shares take in part of that weight.", "The d shell of Y is wide enough to take in part of the neighbours' states, so its weight in the filled states and at the Fermi level can be too high.", "The remaining notes are on the crystal's structure and ground state.", "r²SCAN can give a metal moments that are too large, or that the real one lacks, and can choose the wrong order.", "r²SCAN's large moments on Mn made several metals' volumes over 5% too large in our tests."], "caution": "The crystal's structure or ground state is in some doubt; see the notes after the results.", "structure": {"cell": {"a": 4.079, "c": 10.883}, "sites": [["Y", "2a", 0, 0, 0], ["Mn", "4d", 0, 0.5, 0.25], ["Ge", "4e", 0, 0, 0.3843]], "relaxed_in": "r²SCAN", "starting_structure": "a calculated one from the Materials Project"}, "values": {"filled_shells": {"Y 4d": {"electrons_per_atom": 2.1, "centre_eV": -2.77, "lower_mark_eV": -8.1, "upper_mark_eV": -0.4}, "Mn 3d": {"electrons_per_atom": 5.6, "centre_eV": -3.11, "lower_mark_eV": -4.5, "upper_mark_eV": -1.0}, "Ge 4s": {"electrons_per_atom": 1.4, "centre_eV": -9.39, "lower_mark_eV": -10.9, "upper_mark_eV": -4.8}, "Ge 4p": {"electrons_per_atom": 3.4, "centre_eV": -3.37, "lower_mark_eV": -6.1, "upper_mark_eV": -1.2}}, "states_at_the_fermi_level_per_eV_per_atom": 0.48, "mean_states_per_eV_per_atom_in_ranges_from_the_fermi_level": {"−1.5 to 0 eV": 0.45, "−0.3 to 0 eV": 0.51, "0 to 0.3 eV": 0.42, "0 to 1.5 eV": 0.69}, "shares_at_the_fermi_level_percent": {"Mn 3d": 47, "Y 4d": 27, "Ge 4p": 14, "Ge 4s": 2, "the rest": 9}, "states_at_the_fermi_level_per_eV_per_atom_of_its_element": {"Y 4d": 0.65, "Mn 3d": 0.57, "Ge 4s": 0.029, "Ge 4p": 0.17}}, "ground_state": {"method": "r²SCAN", "program": "our DFT code", "energy_above_hull_meV_per_atom": 0, "magnetic_order": "antiferromagnetic"}, "notes_on_the_results": {"notes": ["Within 1.5 eV of the Fermi level the density of states, per eV and atom and averaged over about 0.1 eV, is highest (1.27) at +1.45 eV. Within 1.5 eV of the Fermi level it is lowest (0.34) at +0.10 eV.", "The remaining notes are on the crystal's structure and ground state.", "In its magnetic order, a distortion shifts atoms by up to 0.03 Å, which is averaged out in the structure that is given."]}, "run_times": {"this_property": ["Our DFT code, r²SCAN single point with density of states (20 atoms, 243 k-points, 768-point k-mesh for the density of states, spin-polarised): 80 s on 16 vCPUs (AMD EPYC)."]}}